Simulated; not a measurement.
{"formula": "La2Al", "space_group": "P-62m", "property": "orbital make-up of the electronic states", "method": {"name": "r²SCAN, with Löwdin's projections of the states", "program": "our DFT code", "known_error": "In our tests on 61 crystals, our DFT code and VASP agreed within 0.05 eV on a centre and 1 point on a share nine times in ten, but another choice of orbitals often changes a share by 10 to 60% of itself, and typically moves a centre by 0.1 eV, or by 0.3 for an early metal's d and 0.7 for a metal's p."}, "notes": ["Our DFT code projects the states on free atoms' orbitals, made orthogonal by Löwdin's method, and our own script averages over energy, so counts and shares are approximate.", "A shell's centre is the mean energy of the middle 80% of its filled states, over all its element's atoms, and its marks are the means around their 10% and 90% points. Its count includes its share of the bonds, so a formally empty shell has one too.", "Energies are from the Fermi level, and states are counted down to −12 eV, or −17 for La 5d and Al 3p. A shell may have gaps between its marks, so its centre is a mean and needn't be a level. Weight in a distant band can pull a mark far out, and the centre too.", "Densities of states are of both spins, and are converged to about 5%, except beside narrow peaks and in dips. Those at the Fermi level are averaged over about 0.1 eV, so beside a steep edge they take in its tail.", "The rest of the states lies in shells that aren't named, such as most elements' outer s, or in no orbital, as between the atoms. Most metals' empty p shells aren't projected on, so their neighbours' counts and shares take in part of that weight.", "The d shell of La is wide enough to take in part of the neighbours' states, so its weight in the filled states and at the Fermi level can be too high.", "The f shell of La is empty in the free atom, so its count is mixed in from other states, and its weight in the filled states and at the Fermi level depends much on the projection."], "caution": "The crystal's structure or ground state is in some doubt; see the notes after the results.", "values": {"filled_shells": {"La 5d": {"electrons_per_atom": 2.2, "centre_eV": -1.23, "lower_mark_eV": -3.8, "upper_mark_eV": -0.3}, "La 4f": {"electrons_per_atom": 0.1, "centre_eV": -0.76, "lower_mark_eV": -2.5, "upper_mark_eV": -0.2}, "Al 3p": {"electrons_per_atom": 2.1, "centre_eV": -1.13, "lower_mark_eV": -2.1, "upper_mark_eV": -0.4}}, "states_at_the_fermi_level_per_eV_per_atom": 0.74, "mean_states_per_eV_per_atom_in_ranges_from_the_fermi_level": {"−1.5 to 0 eV": 1.14, "−0.3 to 0 eV": 0.7, "0 to 0.3 eV": 1.03, "0 to 1.5 eV": 1.25}, "shares_at_the_fermi_level_percent": {"La 5d": 70, "Al 3p": 13, "La 4f": 7, "the rest": 10}, "states_at_the_fermi_level_per_eV_per_atom_of_its_element": {"La 5d": 0.78, "La 4f": 0.074, "Al 3p": 0.29}}, "structure": {"cell": {"a": 8.424, "c": 4.723}, "sites": [["La", "3f", 0.4116, 0, 0], ["La", "3g", 0.739, 0, 0.5], ["Al", "1a", 0, 0, 0], ["Al", "2d", "1/3", "2/3", 0.5]], "relaxed_in": "r²SCAN", "starting_structure": "a calculated one from the Alexandria database"}, "ground_state": {"method": "r²SCAN", "program": "our DFT code", "energy_above_hull_meV_per_atom": 48, "magnetic_order": "ferromagnetic", "kind_of_order_is_decided_in_this_method": false}, "notes_on_the_results": {"notes": ["Within 1.5 eV of the Fermi level the density of states, per eV and atom and averaged over about 0.1 eV, is highest (1.93) at the upper end of that range. Within 1.5 eV of the Fermi level it is lowest (0.62) at the lower end of that range.", "The remaining notes are on the crystal's structure and ground state.", "Another structure of this formula, one built by analogy with a form of Pr₂Al, in space group Pnma, lies 31 meV per atom below the crystal.", "The magnetic order is undecided, since the lowest states are too close to rank with confidence. DFT often gives a metal weak moments that the real one lacks, so this one's may not be real."]}, "run_times": {"this_property": ["Our DFT code, r²SCAN single point with density of states, 2 runs (9 atoms, 200 k-points, 1,134-point k-mesh for the density of states, spin-polarised): 34 s to 2.3 min each on 16 vCPUs."]}}